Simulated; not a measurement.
{"subject": "Diffusion of one In adatom on Ag(111)", "series": ["Adatoms on Ag(111), in which the adatom changes", "In adatoms on metals' close-packed faces, in which the substrate's metal changes"], "substrate": "The cell has Ag₆₄ and one adatom, in 11.53 × 11.53 Å at 60°, and is 22.6 Å high. It was cut from the fcc crystal (a = 4.077 Å in r²SCAN+rVV10), with close-packed rows along x, and its lowest 32 atoms are held. The clean slab was relaxed in each semilocal method, also from one random shake, which found nothing lower by over 0.02 eV. No other reconstruction was tried, whatever the real face does.", "method": {"r²SCAN+rVV10": "Plane-wave PAW in the DFT code, with a cutoff of 450 eV (the middle of a smooth one), 3 × 3 k-points centred on Γ, Gaussian smearing of 0.15 eV extrapolated to zero, and a dipole correction. Sites and saddles were run without spin, unless a test of each found a lower magnetic state. Each site and saddle is converged to 0.03 eV/Å on DFT's own forces, and each saddle's DFT curvature along its path is negative or nearly zero, unless a doubt says otherwise. Forces had an SCF tolerance of 1e-6 eV an atom, which is looser than the default. Each energy had the default, and the program's search for lower electronic states.", "PBEsol": "Converged in the same way at its own lattice constant (-0.6%), with a cutoff of 420 eV. Its points began at r²SCAN+rVV10's, and it had no search of its own for other sites or paths.", "RPBE": "Converged in the same way at its own lattice constant (+3.3%), with a cutoff of 420 eV. Its points began at r²SCAN+rVV10's, and it had no search of its own for other sites or paths.", "search": "The learned potential PET-MAD-S v1.6.0, corrected to this case's 10 r²SCAN+rVV10 points, proposed the structures. From 6 unlike places it found 2 sites and traced 1 path between sites, and 6 exchanges with one surface atom, of which DFT followed the lowest if it came within about 0.6 eV of the hops. Every energy here is DFT's, but which sites a saddle joins, and the stability of each point in other directions, rest on that corrected potential. An exchange that DFT didn't follow can still end far below the adatom's lowest site.", "left_out": "The energies have no zero-point or thermal part, and no spin–orbit coupling. The cell is neutral, and the surface has no defects but those named."}, "known_errors": ["Against 87 measured barriers on flat faces, mostly of metals, r²SCAN+rVV10's median error is 26% (0.08 eV), more often too high than too low, which misses our mark of 20%. Between cases that share an adatom or a substrate and differ by over 0.1 eV, it has the right order in 169 of 186 pairs, with a mean error of 47% of the mean difference. The measurements have errors too, and those of different laboratories sometimes differ severalfold. On the 67 that all three have, the median errors are 25% in r²SCAN+rVV10, 26% in PBEsol and 19% in RPBE.", "Against 26 measured adsorption energies of metal atoms, nearly all on metals, r²SCAN+rVV10's median error is 26% (0.53 eV; always guessing the measured median gives 15%), and it binds too strongly in 21. That misses our mark of 10%.", "A harder search from other starts, begun on another potential, was made for 24 random cases of this sort. It changed none of 31 barriers by over 0.03 eV, and 2 more had a value in only one of the searches. Rearranged structures are only met by chance, and it met one over 0.1 eV below the usual search's lowest in 1 of those cases. In one its lowest site was 1.6 eV (20%) higher.", "In 15 random cases on flat metals, two more layers with a finer k-mesh and more vacuum changed barriers by a mean of 0.01 eV (2% of their mean size) and at most 0.03 eV, and adsorption energies by a mean of 0.04 eV (1% or less of their mean size) and at most 0.14 eV. In 1 case the larger cell gave no barrier. In one more the two cells' lowest sites were unlike structures, 2.8 eV apart.", "In 11 random cases on flat metals, a wider cell changed barriers by a mean of 0.01 eV (3% of their mean size) and at most 0.07 eV, and adsorption energies by a mean of 0.04 eV (1% of their mean size) and at most 0.11 eV. In one more the two cells' lowest sites were unlike structures, 1.1 eV apart."], "meanings": "An adsorption energy is from the clean slab and the free atom, and is negative where the atom binds. A barrier for hopping is the highest saddle on the lowest route that was found from the adatom's lowest site to a copy of it, less that site's energy. A structure counts as rearranged, and not as a site, if an atom of the slab has left its place, or if the adatom lies over 2 Å below where it would touch the slab from above (by covalent radii).", "energies_eV": {"barrier for hopping, in the easiest direction": {"r²SCAN+rVV10": 0.035, "PBEsol": 0.042, "RPBE": 0.02}, "adsorption energy": {"r²SCAN+rVV10": -2.413, "PBEsol": -2.515, "RPBE": -1.706}}, "agreement_between_methods": ["The barrier for hopping spans 0.022 eV among these 3 methods, or 68% of their mean size.", "The adsorption energy spans 0.809 eV among these 3 methods, or 37% of their mean size.", "They agree on the sign of each energy that more than one of them gives."], "rates_per_second": {"about": "At 25, 100, 250 and 400 °C, for crossing one copy of that saddle from the site that its barrier counts from, by transition-state theory with no tunnelling or recrossing. Every method takes r²SCAN+rVV10's prefactors, which treat the adatom alone, on a held slab, as a quantum harmonic oscillator. The prefactors haven't been checked against measurements, and an error of 0.1 eV in a barrier changes a rate 49-fold at 25 °C and 5.6-fold at 400 °C.", "hopping, in the easiest direction": {"prefactor": "8.1e11, 8.1e11, 8.1e11, 8.1e11 (from vibrations of 1.1, 1.1 and 2.6 THz at the site, and 1.4 and 2.7 THz across the saddle)", "note": "The barrier is under 3 kT from 25 °C in r²SCAN+rVV10, PBEsol and RPBE. The motion is then no longer by separate hops, and the rate is only a scale.", "r²SCAN+rVV10": "2.1e11, 2.7e11, 3.7e11, 4.4e11", "PBEsol": "1.6e11, 2.2e11, 3.2e11, 3.9e11", "RPBE": "3.7e11, 4.3e11, 5.2e11, 5.7e11", "fastest_over_slowest": "2.4, 2, 1.6, 1.5"}}, "routes_in_r²SCAN+rVV10": {"barrier for hopping, in the easiest direction": "Routes of this height span the whole plane. On the corrected potential one of them has 2 moves, of 1.7 and 1.7 Å, and advances by (1.4, -2.5) Å."}, "sites_and_saddles_in_r²SCAN+rVV10": {"lowest site": {"place": "an fcc hollow (above no atom of the second layer)", "nearest_neighbours_A": "2 Ag at 2.87, 1 Ag at 2.88", "height_over_the_clean_slab's_outermost_atom_A": 2.3, "most_displaced_atom_of_the_slab": "Ag, by 0.04 Å", "adatom's_Bader_charge_e": 0.4, "adatom's_Hirshfeld_moment_muB": 0.0, "change_in_the_work_function_eV": -0.29, "atoms_around_the_adatom_A": "In 0.00 0.00 0.00; Ag -1.46 -0.85 -2.32; Ag 0.01 1.69 -2.32; Ag 1.47 -0.85 -2.32; Ag -2.87 1.65 -2.29; Ag 2.88 1.65 -2.29; Ag 0.01 -3.33 -2.29"}, "saddle of the hop": {"energy_over_the_lowest_site_eV": 0.035, "place": "a bridge", "nearest_neighbours_A": "2 Ag at 2.81, 1 Ag at 3.31", "height_over_the_clean_slab's_outermost_atom_A": 2.33, "most_displaced_atom_of_the_slab": "Ag, by 0.07 Å", "adatom's_Bader_charge_e": 0.4, "adatom's_Hirshfeld_moment_muB": 0.0, "change_in_the_work_function_eV": -0.31, "adatom's_rough_share_of_the_motion_along_the_path": 0.99, "atoms_around_the_adatom_A": "In 0.00 0.00 0.00; Ag -0.66 -1.34 -2.38; Ag 0.83 1.24 -2.38; Ag -2.06 1.19 -2.29; Ag 2.23 -1.28 -2.30; Ag -3.52 -1.30 -2.33; Ag -0.63 3.70 -2.33"}, "other site 1": {"energy_over_the_lowest_site_eV": 0.014, "place": "an hcp hollow (above an atom of the second layer)", "nearest_neighbours_A": "3 Ag at 2.88", "height_over_the_clean_slab's_outermost_atom_A": 2.31, "most_displaced_atom_of_the_slab": "Ag, by 0.03 Å", "adatom's_Bader_charge_e": 0.4, "adatom's_Hirshfeld_moment_muB": 0.0, "change_in_the_work_function_eV": -0.3, "atoms_around_the_adatom_A": "In 0.00 0.00 0.00; Ag 0.00 -1.69 -2.33; Ag 1.46 0.85 -2.33; Ag -1.47 0.85 -2.33; Ag 2.87 -1.66 -2.31; Ag -2.88 -1.66 -2.31; Ag 0.00 3.33 -2.31"}}, "clean_surface": {"work_function_eV": {"r²SCAN+rVV10": 4.53, "PBEsol": 4.61, "RPBE": 4.25}, "top_layer's_d_band_centre_from_the_Fermi_level_eV": {"r²SCAN+rVV10": {"Ag": -4.45}}}, "free_atom": {"moment_muB": {"r²SCAN+rVV10": 1.0, "PBEsol": 1.0, "RPBE": 1.0}}, "run_times": ["r²SCAN+rVV10 relaxation of a bulk metal in the DFT code (1 atoms): 8 s on 8 vCPUs (AMD EPYC).", "r²SCAN+rVV10 relaxation of a clean slab (64 atoms): 305 s on 16 vCPUs (AMD EPYC).", "search for sites and paths on the learned potential PET-MAD-S v1.6.0 (65 atoms): 219 s on 8 vCPUs (AMD EPYC).", "r²SCAN+rVV10 single points that steer the search in the DFT code, 2 runs (65 atoms): 109 to 216 s each on 16 vCPUs (AMD EPYC, Intel Xeon).", "search for sites and paths on the learned potential PET-MAD-S v1.6.0, corrected to the DFT points so far, 3 runs (65 atoms): 76 to 788 s each on 8 vCPUs (AMD EPYC).", "r²SCAN+rVV10 points that settle a minimum, and its search for lower states, in the DFT code, 2 runs (65 atoms): 339 to 499 s each on 16 vCPUs (AMD EPYC, Intel Xeon).", "r²SCAN+rVV10 points that settle a saddle, and its search for lower states, in the DFT code (65 atoms): 749 s on 16 vCPUs (Intel Xeon).", "r²SCAN+rVV10 single point of a clean slab, with the search for lower states, in the DFT code (64 atoms): 282 s on 16 vCPUs (AMD EPYC).", "r²SCAN+rVV10 states of a free atom in the DFT code (1 atoms): 169 s on 8 vCPUs (AMD EPYC).", "r²SCAN+rVV10 single points for the adatom's vibrations in the DFT code, 2 runs (65 atoms): 295 to 452 s each on 16 vCPUs (AMD EPYC, Intel Xeon).", "PBEsol relaxation of a bulk metal in the DFT code (1 atoms): 8 s on 8 vCPUs (AMD EPYC).", "PBEsol relaxation of a clean slab, 2 runs (64 atoms): 17 to 150 s each on 16 vCPUs (AMD EPYC).", "PBEsol single point of a clean slab, with the search for lower states, in the DFT code (64 atoms): 175 s on 16 vCPUs (AMD EPYC).", "PBEsol states of a free atom in the DFT code (1 atoms): 49 s on 8 vCPUs (AMD EPYC).", "PBEsol points that settle a minimum, and its search for lower states, in the DFT code, 2 runs (65 atoms): 226 to 280 s each on 16 vCPUs (AMD EPYC, Intel Xeon).", "PBEsol points that settle a saddle, and its search for lower states, in the DFT code (65 atoms): 256 s on 16 vCPUs (AMD EPYC).", "RPBE relaxation of a bulk metal in the DFT code (1 atoms): 8 s on 8 vCPUs (AMD EPYC).", "RPBE relaxation of a clean slab, 2 runs (64 atoms): 17 to 169 s each on 16 vCPUs (AMD EPYC).", "RPBE single point of a clean slab, with the search for lower states, in the DFT code (64 atoms): 179 s on 16 vCPUs (AMD EPYC).", "RPBE states of a free atom in the DFT code (1 atoms): 86 s on 8 vCPUs (AMD EPYC).", "RPBE points that settle a minimum, and its search for lower states, in the DFT code, 2 runs (65 atoms): 239 to 563 s each on 16 vCPUs (AMD EPYC, Intel Xeon).", "RPBE points that settle a saddle, and its search for lower states, in the DFT code (65 atoms): 256 s on 16 vCPUs (AMD EPYC)."]}